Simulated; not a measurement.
{"formula": "Y3MgAg4", "space_group": "P4/mmm", "property": "optical response and colour of a metal", "method": {"name": "r²SCAN", "program": "dft", "known_error": "In our tests on 21 metals, its reflectance near 633 nm missed the measured one by 4 percentage points in the median, but by 19 to 28 in copper, TiN and AuAl₂, and in an earlier test by 38 in VN."}, "notes": ["The spectrum is that of independent particles, without local fields or spin–orbit coupling. The free electrons' damping isn't calculated, but taken as 0.1 eV. The transitions between bands are smeared by 0.1 eV, and their lifetimes, which would smooth peaks and dips, are left out.", "A reflectance is a flat surface's at normal incidence, and the colour is that of its mirror reflection in daylight. They and ε are means over polarisations. The film is free-standing and has that mean ε, and the sunlight is AM1.5G. The sphere is far smaller than the wavelength, and a value for a range is a mean over photon energy. The dip is the lowest clear local minimum from 390 to 750 nm, and its place is only rough.", "r²SCAN puts the filled d bands of Ag too high, so any transitions from them begin too low, in a true metal by some tenths of an eV.", "The lowest plasmon is taken as the first energy at which ε₁ rises through zero with an ε₂ under 2, or under 5 if that zero is sharp. The strongest peak of energy loss can lie far higher. Over 8 eV ε₁ often grazes zero, so the plasmon can be many eV wide, and another zero could have counted. Its energy hasn't been tested against measurement."], "values": {"unscreened_plasma_energy_of_free_electrons_eV": 4.61, "polarisation_of_plasmon_and_onset": "none, as they are those of the mean ε", "lowest_plasmon_eV": 11.32, "interband_onset_eV": null, "reflectance_percent": {"450 nm": 43, "550 nm": 39, "633 nm": 51, "650 nm": 58}, "permittivity_at_633_nm": {"ε1": -3.6, "ε2": 5.3}, "dip_in_reflectance": {"wavelength_nm": 540, "reflectance_percent": 39}, "interband_ε2": {"0.5 eV": 88, "0.75 eV": 44, "1 eV": 24, "1.25 eV": 14, "1.5 eV": 7.7, "2 eV": 5.3, "3 eV": 7.4, "5 eV": 5.7}, "plasmonic_quality_−ε1/ε2_at_633_nm": 0.68, "colour_CIELAB": {"L*": 70, "a*": 7, "b*": -2, "C*": 7}, "sunlight_absorbed_by_an_opaque_piece_percent": 36, "daylight_through_a_10_nm_film_percent": 49, "width_of_hyperbolic_range_eV": 0.0, "absorption_of_a_small_sphere_in_water_um2_per_um3": {"400 to 700 nm": 32, "700 to 1350 nm": 5.9}, "mean_interband_ε2_from_800_to_2500_nm": 31}, "structure": {"cell": {"a": 5.015, "c": 7.177}, "sites": [["Y", "1a", 0, 0, 0], ["Y", "1b", 0, 0, 0.5], ["Y", "1c", 0.5, 0.5, 0], ["Mg", "1d", 0.5, 0.5, 0.5], ["Ag", "4i", 0, 0.5, 0.2581]], "relaxed_in": "r²SCAN", "starting_structure": "a calculated one from the Alexandria database"}, "ground_state": {"method": "r²SCAN", "program": "dft", "energy_above_hull_meV_per_atom": 34, "magnetic_order": "none"}, "notes_on_the_results": {"notes": ["The free electrons' plasma energy is 4.61 eV (4.6 across c and 4.7 along c). The mean ε₁ first rises through zero at 2.31 eV, but with an ε₂ of 7.9 that is too damped to count as a plasmon. The lowest zero that is sharp, or has little loss, is the plasmon at 11.32 eV.", "Up to 8 eV, the mean ε₂ of the transitions between bands has local peaks of 9.0 at 2.5 eV and 4.3 at 7.6 eV. It is already over 1 at 0.3 eV, the lowest energy that is looked at, so no onset is given. A clear window, in which it stays under 1 just above the plasmon, is looked for only where the plasmon lies under 5 eV.", "At 633 nm, by axis, ε is −2.8 + 5.3i across c and −5.2 + 5.2i along c. Depending on the polarisation, it reflects 47% across c and 60% along c, a contrast of 13 points.", "Between 0.5 and 5 eV, a small sphere of it in water absorbs with its most prominent peak at 1.96 eV, where its cross-section for each volume is 38 μm² per μm³ and ε is −2.8 + 5.3i for the polarisation that absorbs most. By 5 eV that cross-section has risen further, to 65. The sphere's plasmon needs ε₁ near −3.5 and a small ε₂.", "From 2.17 eV to 2.46 eV, ε₁ is negative for one polarisation and positive for another, and that is the widest of several such stretches. But to count as hyperbolic it has to be larger in size than ε₂ in both, and no such range is 0.05 eV wide. Within that stretch it comes nearest at 2.32 eV, where ε is 0.61 + 8.4i across c and −1.1 + 7.3i along c."]}, "run_times": {"this_property": ["r²SCAN single point with independent-particle optics (8 atoms, 360 k-points, 180-point k-mesh for the optics, 128 bands, k·p interpolation between the k-points): 60 s on 4 vCPUs (AMD EPYC)."]}}